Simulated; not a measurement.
{"property": "hyperfine couplings of a paramagnetic defect, as ESR and ENDOR would see them", "host": "zinc-blende GaP", "formula": "GaP", "defect": "a vacancy of Ga next to a vacancy of P", "symbol": "v_Ga–v_P", "charge": 1, "spin_S": "1/2", "method": "Every coupling is calculated by DFT, and not measured, in the plane-wave PAW program VASP 6.6.1 (a patched build), with the tensors as in Szász, Hornos, Marsman and Gali (Phys. Rev. B 88, 075202). Each is under its method's name: the screened hybrid HSE06; DD-PBE0, an unscreened hybrid with a share of 1/ε∞ = 0.107 of exact exchange (with ε∞ from r²SCAN in our DFT code); the meta-GGA r²SCAN; or the GGA PBEsol. With less exact exchange a trapped carrier tends to spread further. The cell has 216 sites, on r²SCAN's lattice from our DFT code, with one mean-value k-point, a cutoff of 280 eV and the PAW files Ga_GW and P_GW. The starting structure and the spin came from an earlier search over sites, shapes and spins, in r²SCAN and HSE06 in our DFT code. HSE06 relaxed it at that spin, aiming at forces under 0.05 eV/Å. Each method was then made self-consistent at that one structure and spin, from HSE06's orbitals. To show the one k-point's error, which is probably smaller in the hybrids, PBEsol was also run on a 2×2×2 Monkhorst–Pack mesh. It leaves out the frozen core's polarisation at Ga and P. No quadrupole coupling is given for Ga, as the field gradient there depends too much on the PAW file or on spin–orbit coupling. The calculation is scalar-relativistic, with no spin–orbit coupling, and so has no g shift and no orbital term. It has no vibrations either. Nuclear spins, moments and abundances are from EasySpin's table, after Stone (IAEA INDC(NDS)-0658 and 0650).", "lab_check": "For nuclei other than transition-metal guests' own, the method passed its check against 73 measured couplings of 45 centres: HSE06's median error in a coupling's size was 7%, with 65 within 30%. DD-PBE0's was 7%, r²SCAN's 10% and PBEsol's 19%. HSE06's median error in 16 measured quadrupole couplings' sizes was 8%, and 58 of 71 centres had the point group of their source's model. Signs weren't checked, and many of the measured values were read from abstracts or from others' tables. Another 8 measured centres have no finished calculation.", "known_error": "In tests in HSE06 on a few centres, the largest coupling of the atom with the most spin changed by up to 7% in a cell twice as large (5 centres, in SiC, AlN, Si₃N₄ and HfO₂), by up to 3% with a higher cutoff and finer grids (9 centres), and by under 1% when relaxed further (10). In the first two of those tests, weaker couplings changed by up to 11% and 6%. All of those were at the Γ point. For five more centres in smaller cells of InGaZnO₄, In₂O₃ and ZnO, three of them at a mean-value point, the higher cutoff and finer grids changed none by over 4%. In narrower gaps the spin reaches further, and the errors are larger: for Se⁺ in Si, in PBEsol, 512 sites on a mesh changed the nearest Si's coupling by about 20%, and a weaker one by over a factor of two. Each PAW file was tested on a few small radicals or free ions, against all-electron X2C in PySCF in the same functional, with the coupling's operator by our own code. Each isotope below has VASP's error in a for the worst test with s-like spin, and for the worst with pure p or d spin, whose a comes from polarisation alone, where there was such a test. Those errors are percentages of the all-electron HSE06 value, and a positive one lies on the side away from zero. With p or d spin, much of r²SCAN's and PBEsol's difference from HSE06 in a is this error in the core's treatment, so b and the atoms' spins compare the functionals more fairly. The field gradients weren't tested in that way. Quadrupole couplings of B, Zn, Ga, Ge and In may be somewhat off. Searching 61 defects again, with three times the random moves, found a lower state at 7 of their 183 stable charges (4%).", "definitions": "Couplings are for H = S·A·I, with the state's whole spin S, and include the sign of the isotope's magnetic moment. The isotropic part a is the contact term. The axial part b is half of the dipolar principal value of largest size, so an axial tensor has a + 2b along its axis and a − b across it. At g = 2, 28.0 MHz splits a line by 1 mT. Vzz is the electric field gradient's principal value of largest size, and η is |Vxx − Vyy|/|Vzz|. In the methods other than HSE06, b and Vzz are from the principal values whose axes lie nearest to HSE06's. An atom's spin is the net spin, in electrons, of all the space that is nearer to it than to any other atom, so a vacancy's is shared among its neighbours. The parts by angular momentum are those within its PAW sphere, which misses much of a diffuse orbital and can take in some of a neighbour's. Places are in Å from the defect's middle. They and the axes are in the Cartesian frame of the primitive cell below. A small v is a vacancy.", "structure_in_HSE06": {"in_words": "A 4-fold site of P is empty. A 4-fold site of Ga is empty. The two empty sites are 2.36 Å apart.", "atoms_as_element_x_y_z_spin": ["P 1.86 -1.94 -0.54 0.06", "P 1.86 0.54 1.94 0.06", "P -0.65 -2.05 2.05 0.60", "Ga 0.99 2.32 -2.32 0.00", "Ga -2.31 -1.00 -2.34 0.00", "Ga -2.31 2.35 1.00 0.00"]}, "spin_on_all_atoms_by_element": {"HSE06": {"Ga": 0.08, "P": 0.92}, "DD-PBE0": {"Ga": 0.1, "P": 0.91}, "r²SCAN": {"Ga": 0.08, "P": 0.92}, "PBEsol": {"Ga": 0.12, "P": 0.88}, "PBEsol on the mesh": {"Ga": 0.13, "P": 0.87}}, "isotopes": {"³¹P": {"I": "1/2", "γ/2π_MHz/T": 17.251, "natural_abundance_percent": 100.0, "tests_on_radicals": {"with s-like spin": {"all_electron_a_in_HSE06_MHz": 1159, "VASP's_error_percent": {"HSE06": 2, "r²SCAN": -4, "PBEsol": 3}}, "with pure p spin": {"all_electron_a_in_HSE06_MHz": 131, "VASP's_error_percent": {"HSE06": 14, "r²SCAN": -21, "PBEsol": 31}}, "VASP's_error_in_b_in_HSE06_percent": -1}}, "⁶⁹Ga": {"I": "3/2", "γ/2π_MHz/T": 10.248, "Q_barn": 0.171, "natural_abundance_percent": 60.108, "tests_on_radicals": {"with s-like spin": {"all_electron_a_in_HSE06_MHz": 1783, "VASP's_error_percent": {"HSE06": 1, "r²SCAN": -4, "PBEsol": 1}}, "with pure p spin": {"all_electron_a_in_HSE06_MHz": -310, "VASP's_error_percent": {"HSE06": 6, "r²SCAN": 39, "PBEsol": 2}}, "VASP's_error_in_b_in_HSE06_percent": 3}}}, "about_the_shells": "No symmetry was imposed on the runs. The approximate point group has those of the crystal's operations that keep the nearby atoms within 0.07 Å (0.2 Å in a flexible network, if its bonds match), and the main spins and their couplings within 15%, in HSE06 or on a mesh if one was run. Spins and tensors are averaged over it, since the supercell and its k-point often have less symmetry than the defect. Where they split like nuclei by more than that, the group found is too low. A shell is the nuclei of one element that lie about as far from the defect's middle and whose principal values match within about 5% of the largest, by symmetry or by chance. Its values are their mean, and its place, neighbours and axis are those of one of them. Only the defect's own atoms, those with the most spin and the most strongly coupled are given, and none that lies nearly as close to the defect's image in the next cell. The values are for one frozen structure, whose spin can be gathered on fewer atoms than ESR finds. A real centre that hops or tunnels between like distortions shows their average, and one on another of the host's sites may differ.", "approximate_point_group": "Cs", "shells": [{"nucleus": "³¹P", "count": 1, "role": "the one with the most spin in HSE06", "place_Å": "-0.65 -2.05 2.05", "neighbours": "3 Ga at 2.35 Å", "spin_on_each_atom": {"HSE06": 0.597, "DD-PBE0": 0.526, "r²SCAN": 0.541, "PBEsol": 0.43, "PBEsol on the mesh": 0.439}, "spin_in_its_sphere_in_HSE06": {"s": 0.028, "p": 0.314, "d": -0.002}, "isotropic_a_MHz": {"HSE06": 462, "DD-PBE0": 390, "r²SCAN": 506, "PBEsol": 357, "PBEsol on the mesh": 365}, "axial_b_MHz": {"HSE06": 202, "DD-PBE0": 179, "r²SCAN": 181, "PBEsol": 146, "PBEsol on the mesh": 147}, "principal_values_in_HSE06_MHz": [866, 262, 259], "axis_of_b_in_HSE06": "0.60 0.56 -0.56"}, {"nucleus": "³¹P", "count": 2, "place_Å": "1.86 -1.94 -0.54", "from_the_nearest_atom_with_the_most_spin_Å": 3.6, "neighbours": "3 Ga at 2.31 to 2.34 Å", "spin_on_each_atom": {"HSE06": 0.056, "DD-PBE0": 0.063, "r²SCAN": 0.064, "PBEsol": 0.066, "PBEsol on the mesh": 0.068}, "spin_in_its_sphere_in_HSE06": {"s": 0.007, "p": 0.029, "d": 0.001}, "isotropic_a_MHz": {"HSE06": 130, "DD-PBE0": 123, "r²SCAN": 141, "PBEsol": 115, "PBEsol on the mesh": 122}, "axial_b_MHz": {"HSE06": 18.3, "DD-PBE0": 20.5, "r²SCAN": 20.2, "PBEsol": 21.1, "PBEsol on the mesh": 21.1}, "principal_values_in_HSE06_MHz": [167, 113, 111], "axis_of_b_in_HSE06": "0.72 -0.32 -0.62"}, {"nucleus": "³¹P", "count": 2, "place_Å": "-3.39 -2.04 4.76", "from_the_nearest_atom_with_the_most_spin_Å": 3.86, "neighbours": "4 Ga at 2.36 to 2.38 Å", "spin_on_each_atom": {"HSE06": 0.043, "DD-PBE0": 0.044, "r²SCAN": 0.044, "PBEsol": 0.043, "PBEsol on the mesh": 0.042}, "spin_in_its_sphere_in_HSE06": {"s": 0.002, "p": 0.027}, "isotropic_a_MHz": {"HSE06": 33.6, "DD-PBE0": 28.1, "r²SCAN": 40.6, "PBEsol": 27.9, "PBEsol on the mesh": 31.5}, "axial_b_MHz": {"HSE06": 17.8, "DD-PBE0": 18.0, "r²SCAN": 17.9, "PBEsol": 17.3, "PBEsol on the mesh": 16.5}, "principal_values_in_HSE06_MHz": [69.1, 16.3, 15.3], "axis_of_b_in_HSE06": "0.67 0.37 -0.64"}, {"nucleus": "³¹P", "count": 1, "place_Å": "-0.67 -4.76 4.76", "from_the_nearest_atom_with_the_most_spin_Å": 3.84, "neighbours": "4 Ga at 2.36 to 2.38 Å", "spin_on_each_atom": {"HSE06": 0.039, "DD-PBE0": 0.041, "r²SCAN": 0.041, "PBEsol": 0.041, "PBEsol on the mesh": 0.041}, "spin_in_its_sphere_in_HSE06": {"s": 0.002, "p": 0.024}, "isotropic_a_MHz": {"HSE06": 31.9, "DD-PBE0": 27.3, "r²SCAN": 38.1, "PBEsol": 27.7, "PBEsol on the mesh": 30.6}, "axial_b_MHz": {"HSE06": 16.0, "DD-PBE0": 16.5, "r²SCAN": 16.4, "PBEsol": 16.5, "PBEsol on the mesh": 16.2}, "principal_values_in_HSE06_MHz": [64.0, 16.2, 15.6], "axis_of_b_in_HSE06": "-0.42 -0.64 0.64"}, {"nucleus": "⁶⁹Ga", "count": 1, "place_Å": "0.72 -3.40 3.40", "from_the_nearest_atom_with_the_most_spin_Å": 2.35, "neighbours": "4 P at 2.35 to 2.38 Å", "spin_on_each_atom": {"HSE06": 0.005, "DD-PBE0": 0.006, "r²SCAN": 0.003, "PBEsol": 0.008, "PBEsol on the mesh": 0.009}, "spin_in_its_sphere_in_HSE06": {"s": -0.004, "p": -0.005, "d": 0.009}, "isotropic_a_MHz": {"HSE06": -52.6, "DD-PBE0": -43.4, "r²SCAN": -44.6, "PBEsol": -30.4, "PBEsol on the mesh": -29.9}, "axial_b_MHz": {"HSE06": -1.69, "DD-PBE0": -1.56, "r²SCAN": -1.71, "PBEsol": -1.32, "PBEsol on the mesh": -1.29}, "principal_values_in_HSE06_MHz": [-56.0, -52.5, -49.4]}, {"nucleus": "⁶⁹Ga", "count": 2, "place_Å": "-1.97 -3.42 0.68", "from_the_nearest_atom_with_the_most_spin_Å": 2.35, "neighbours": "4 P at 2.34 to 2.38 Å", "spin_on_each_atom": {"HSE06": 0.014, "DD-PBE0": 0.015, "r²SCAN": 0.011, "PBEsol": 0.016, "PBEsol on the mesh": 0.017}, "spin_in_its_sphere_in_HSE06": {"s": -0.003, "p": 0.003, "d": 0.01}, "isotropic_a_MHz": {"HSE06": -44.9, "DD-PBE0": -35.7, "r²SCAN": -39.1, "PBEsol": -21.0, "PBEsol on the mesh": -19.0}, "axial_b_MHz": {"HSE06": 4.66, "DD-PBE0": 4.47, "r²SCAN": 3.93, "PBEsol": 4.08, "PBEsol on the mesh": 4.04}, "principal_values_in_HSE06_MHz": [-51.2, -48.0, -35.6], "axis_of_b_in_HSE06": "0.62 0.53 0.58"}, {"nucleus": "⁶⁹Ga", "count": 2, "place_Å": "3.35 1.92 0.78", "from_the_nearest_atom_with_the_most_spin_Å": 5.77, "neighbours": "4 P at 2.34 to 2.41 Å", "spin_on_each_atom": {"HSE06": 0.015, "DD-PBE0": 0.016, "r²SCAN": 0.016, "PBEsol": 0.017, "PBEsol on the mesh": 0.017}, "spin_in_its_sphere_in_HSE06": {"s": 0.003, "p": 0.011, "d": 0.002}, "isotropic_a_MHz": {"HSE06": 40.3, "DD-PBE0": 40.1, "r²SCAN": 41.8, "PBEsol": 40.9, "PBEsol on the mesh": 49.2}, "axial_b_MHz": {"HSE06": 5.05, "DD-PBE0": 5.49, "r²SCAN": 5.59, "PBEsol": 5.74, "PBEsol on the mesh": 5.43}, "principal_values_in_HSE06_MHz": [50.4, 35.6, 35.0], "axis_of_b_in_HSE06": "0.62 0.50 -0.60"}, {"nucleus": "⁶⁹Ga", "count": 2, "place_Å": "0.79 1.97 3.41", "from_the_nearest_atom_with_the_most_spin_Å": 4.48, "neighbours": "4 P at 2.31 to 2.41 Å", "spin_on_each_atom": {"HSE06": -0.001, "DD-PBE0": -0.001, "r²SCAN": -0.001, "PBEsol": 0.0, "PBEsol on the mesh": 0.0}, "spin_in_its_sphere_in_HSE06": {"s": -0.001, "p": -0.001, "d": 0.001}, "isotropic_a_MHz": {"HSE06": -16.5, "DD-PBE0": -15.4, "r²SCAN": -17.9, "PBEsol": -13.4, "PBEsol on the mesh": -13.0}, "axial_b_MHz": {"HSE06": -0.45, "DD-PBE0": -0.42, "r²SCAN": -0.58, "PBEsol": -0.38, "PBEsol on the mesh": -0.29}, "principal_values_in_HSE06_MHz": [-17.4, -16.2, -15.9], "axis_of_b_in_HSE06": "0.86 -0.23 -0.45"}], "agreement_between_methods": {"about": "Each is against HSE06. The overlap is 1 − Σ|s − s′|/Σ(|s| + |s′|) over all atoms, and is 1 where their spins are the same. The counts and the mean are over the shells above that have a principal value of 5 MHz or more in HSE06, and the mean is of the changes' sizes, in the principal value whose axis lies nearest to that of HSE06's largest.", "DD-PBE0": {"overlap_of_the_atoms'_spins": 0.93, "shells_with_the_same_sign_of_a": "8 of 8", "same_strongest_shell": true, "mean_change_in_the_largest_principal_value_percent": 9}, "r²SCAN": {"overlap_of_the_atoms'_spins": 0.93, "shells_with_the_same_sign_of_a": "8 of 8", "same_strongest_shell": true, "mean_change_in_the_largest_principal_value_percent": 9}, "PBEsol": {"overlap_of_the_atoms'_spins": 0.84, "shells_with_the_same_sign_of_a": "8 of 8", "same_strongest_shell": true, "mean_change_in_the_largest_principal_value_percent": 20}}, "host_crystal": {"space_group": "F-43m", "primitive_cell_Å": ["2.7260 -2.7260 0.0000", "-2.7260 0.0000 -2.7260", "2.7260 2.7260 0.0000"], "supercell_matrix": [[-3, -6, -3], [-3, 0, 3], [-3, 0, -3]], "nearest_image_Å": 16.4}, "run_times": ["a rough start in PBEsol or PBEsol+U, an HSE06 relaxation, and the couplings in HSE06 and then in the three other methods, and in PBEsol on a mesh, in VASP (214 atoms): 4,011 s on 32 vCPUs (AMD EPYC)."]}